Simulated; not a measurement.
{"formula": "Y5PdIn2", "space_group": "Pbam", "property": "electric field gradients and quadrupole couplings", "method": {"name": "r²SCAN", "program": "our DFT code", "known_error": "In our tests on 74 crystals, 83 quadrupole couplings of various elements lay typically 10% from the measured ones, and within 25% four times in five, though small ones can be far off."}, "notes": ["The gradients are for atoms at rest. Vzz is the tensor's principal value of largest size. A coupling is the size of eQVzz/h, for the isotope's tabulated quadrupole moment Q (Stone, IAEA, INDC(NDS)-0833, 2021). A site's number counts its element's sites in the structure's order.", "Spin–orbit coupling is left out, which can move the gradients at and beside In. In our tests it moved some heavy elements' by next to nothing, and Bi's in Bi₂Se₃ by over half.", "The gradient at Pd is what is left of large parts that cancel. In our repeats of gradients over 0.3 × 10²¹ V/m² that passed our other checks, our DFT code's and VASP's sizes differed by over a quarter at 3 of 36 sites of Pd and 12 of 55 of Pt."], "caution": "Some of these results are doubtful; see the notes after them.", "structure": {"cell": {"a": 7.2, "b": 12.627, "c": 4.837}, "sites": [["Y", "2a", 0, 0, 0], ["Y", "4g", 0.124, 0.2862, 0], ["Y", "4h", 0.1817, 0.5846, 0.5], ["Pd", "2c", 0, 0.5, 0], ["In", "4h", 0.1059, 0.8396, 0.5]], "relaxed_in": "r²SCAN", "starting_structure": "a guess, made by putting other elements into a known structure and scaling its cell"}, "values": {"sites": {"Y1": {"Vzz_1e21_V_per_m2": 5.96, "asymmetry": 0.87}, "Y2": {"Vzz_1e21_V_per_m2": -3.8, "asymmetry": 0.24}, "Y3": {"Vzz_1e21_V_per_m2": 4.77, "asymmetry": 0.36}, "Pd": {"Vzz_1e21_V_per_m2": -9.49, "asymmetry": 0.49, "isotope": "105Pd", "quadrupole_coupling_size_MHz": 152, "highest_NQR_line_MHz": 43.6}, "In": {"Vzz_1e21_V_per_m2": 10.8, "asymmetry": 0.16, "Vzz_axis": "at 62° to its shortest bond (to Y)", "isotope": "115In", "quadrupole_coupling_size_MHz": 201, "highest_NQR_line_MHz": 33.5}}}, "ground_state": {"method": "r²SCAN", "program": "our DFT code", "energy_above_hull_meV_per_atom": 40, "magnetic_order": "none"}, "notes_on_the_results": {"notes": ["By Löwdin's projections, In's p orbital along the axis of Vzz holds 0.86 electrons, and the two across it 0.97 each on average. These counts move charge from anions to cations, so they compare only between sites with like neighbours, and to about 0.03 electron. In our tests an imbalance of under 0.2 electron followed the gradient poorly.", "At Y1, Y2, Y3 and Pd, a coarser mesh of k-points may change the gradient by up to a quarter, or by 0.04 × 10²¹ V/m² where it is small.", "Where the asymmetry is near 1, Vzz's sign and axis say little."]}, "run_times": {"this_property": ["Our DFT code, r²SCAN single point with electric field gradients, 2 runs (16 atoms): 15 s (440 k-points) and 28 s (210 k-points) on 16 vCPUs.", "Our DFT code, r²SCAN single point (16 atoms, 210 k-points): 25 s on 16 vCPUs (Intel Xeon).", "Together these used 18 vCPU-minutes."]}}